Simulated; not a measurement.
{"formula": "GaTh4Se3", "space_group": "Pm-3m", "property": "orbital make-up of the electronic states", "method": {"name": "r²SCAN+rVV10, with Löwdin's projections of the states", "program": "our DFT code", "known_error": "In our tests on 61 crystals, our DFT code and VASP agreed within 0.05 eV on a centre and 1 point on a share nine times in ten, but another choice of orbitals often changes a share by 10 to 60% of itself, and typically moves a centre by 0.1 eV, or by 0.3 for an early metal's d and 0.7 for a metal's p."}, "notes": ["Our DFT code projects the states on free atoms' orbitals, made orthogonal by Löwdin's method, and our own script averages over energy, so counts and shares are approximate.", "A shell's centre is the mean energy of the middle 80% of its filled states, over all its element's atoms, and its marks are the means around their 10% and 90% points. Its count includes its share of the bonds, so a formally empty shell has one too.", "Energies are from the Fermi level, and states are counted down to −12 eV, or −17 for Ga 4s, Ga 4p, Th 6d and Se 4p. A shell may have gaps between its marks, so its centre is a mean and needn't be a level. Weight in a distant band can pull a mark far out, and the centre too.", "Densities of states are of both spins, and are converged to about 5%, except beside narrow peaks and in dips. Those at the Fermi level are averaged over about 0.1 eV, so beside a steep edge they take in its tail.", "The rest of the states lies in shells that aren't named, such as most elements' outer s, or in no orbital, as between the atoms. Most metals' empty p shells aren't projected on, so their neighbours' counts and shares take in part of that weight.", "The d shell of Th is wide enough to take in part of the neighbours' states, so its weight in the filled states and at the Fermi level can be too high.", "The f shell of Th is empty in the free atom, so its count is mixed in from other states, and its weight in the filled states and at the Fermi level depends much on the projection.", "These states are calculated without spin–orbit coupling, which would split Se 4p, Th 5f and Th 6d."], "structure": {"cell": {"a": 5.968}, "sites": [["Ga", "1a", 0, 0, 0], ["Th", "1b", 0.5, 0.5, 0.5], ["Th", "3d", 0.5, 0, 0], ["Se", "3c", 0, 0.5, 0.5]], "relaxed_in": "r²SCAN+rVV10", "starting_structure": "a calculated one from the Alexandria database"}, "values": {"filled_shells": {"Ga 4s": {"electrons_per_atom": 1.1, "centre_eV": -6.17, "lower_mark_eV": -7.0, "upper_mark_eV": -4.4}, "Ga 4p": {"electrons_per_atom": 2.2, "centre_eV": -1.7, "lower_mark_eV": -3.0, "upper_mark_eV": -0.5}, "Th 6d": {"electrons_per_atom": 2.8, "centre_eV": -3.04, "lower_mark_eV": null, "upper_mark_eV": -0.5}, "Th 5f": {"electrons_per_atom": 0.5, "centre_eV": -1.81, "lower_mark_eV": -5.2, "upper_mark_eV": -0.1}, "Se 4p": {"electrons_per_atom": 4.2, "centre_eV": -5.0, "lower_mark_eV": -6.1, "upper_mark_eV": -4.2}}, "states_at_the_fermi_level_per_eV_per_atom": 0.77, "mean_states_per_eV_per_atom_in_ranges_from_the_fermi_level": {"−1.5 to 0 eV": 0.47, "−0.3 to 0 eV": 0.62, "0 to 0.3 eV": 0.81, "0 to 1.5 eV": 1.48}, "shares_at_the_fermi_level_percent": {"Th 6d": 50, "Th 5f": 34, "Ga 4p": 8, "Se 4p": 3, "the rest": 6}, "states_at_the_fermi_level_per_eV_per_atom_of_its_element": {"Ga 4s": 0.015, "Ga 4p": 0.49, "Th 6d": 0.76, "Th 5f": 0.51, "Se 4p": 0.053}}, "ground_state": {"method": "r²SCAN+rVV10", "program": "our DFT code", "energy_above_hull_meV_per_atom": 0, "magnetic_order": "none"}, "notes_on_the_results": {"notes": ["Part of Th 6d lies far down, among the s bands, which pull its lower mark down to −8.3 eV, so that isn't given as a value.", "Within 1.5 eV of the Fermi level the density of states, per eV and atom and averaged over about 0.1 eV, is highest (4.36) at the upper end of that range. Within 1.5 eV of the Fermi level it is lowest (0.27) at −1.00 eV."]}, "run_times": {"this_property": ["Our DFT code, r²SCAN+rVV10 single point with density of states (8 atoms, 6×6×6 k-mesh, 11×11×11 k-mesh for the density of states): 36 s on 4 vCPUs (Intel Xeon)."]}}